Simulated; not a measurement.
{"formula": "CoPd2Au", "space_group": "R-3m", "property": "relaxed structure and formation energy", "method": {"name": "r²SCAN", "program": "dft", "known_error": "On magnetic metals in our tests, it missed measured formation enthalpies by 0.08 eV per atom and volumes by 2% on average. Its competing phases and elements may have used any of our builds. Put on one zero, their energies agreed within 0.13 meV per atom in nine of ten, but about one magnetic run in fifty ended in another state."}, "notes": ["A learned potential took the relaxation's first steps, and DFT finished it. No distortion of lower symmetry was looked for, except any that an order of spins or orbitals brings, so the crystal may be unstable against one.", "The values with spin–orbit coupling rest on a further run, with no atom moved and the spins started along c. All the others leave it out.", "The hull is built from a list of measured and predicted phases of these elements, in the same method. Most of those were relaxed by a learned potential and then loosely by DFT, which in a few left the potential's cell as it was.", "In our tests the cohesive energies of 22 transition metals missed by 0.4 eV per atom on average, and a compound carries its elements' errors in proportion.", "The states at the Fermi level are averaged over about 0.1 eV.", "The formation energy is relative to ferromagnetic fcc Co (lower in r²SCAN than its usual form), fcc Pd (ferromagnetic in r²SCAN, unlike the real metal; the moments lower that metal by about 10 meV per Pd atom) and fcc Au.", "r²SCAN puts the magnetic metals Cr, Fe and Co too low in energy beside many of their compounds, so one that has been made can seem unstable, most of all where that element is among its competing phases. In our tests, the formation energies of CoSb, Co₂P, Zr₂Co, HfCo₂, FeGe, FeSi and Cr₃Si lay about 0.1 to 0.2 eV per atom above measured ones, but those of Pt's alloys with Cr or Fe (CrPt₃, FePt, FePt₃ and Fe₃Pt) lay about as far below.", "r²SCAN can give a metal moments that are too large, or that the real one lacks, and can choose the wrong order."], "caution": "Some of these results are doubtful; see the notes after them.", "structure": {"cell": {"a": 2.761, "c": 26.908}, "sites": [["Co", "3a", 0, 0, 0], ["Pd", "6c", 0, 0, 0.2571], ["Au", "3b", 0, 0, 0.5]], "relaxed_in": "r²SCAN", "before_relaxation": {"source": "a calculated one from the Alexandria database", "space_group": "R-3m", "cell": {"a": 2.8, "c": 26.809}, "sites": [["Co", "3a", 0, 0, 0], ["Pd", "6c", 0, 0, 0.2572], ["Au", "3b", 0, 0, 0.5]]}}, "values": {"formation_energy_eV_per_atom": 0.014, "energy_above_hull_meV_per_atom": 78, "cohesive_energy_eV_per_atom": 4.07, "band_gap_eV": 0.0, "states_at_fermi_level_per_eV_per_atom": 0.81, "unenhanced_sommerfeld_coefficient_mJ_per_K2_per_mol_of_atoms": 1.91, "density_g_per_cm3": 13.14, "volume_Å3_per_atom": 14.81, "magnetic_order": "ferromagnetic", "kind_of_order_is_decided_in_this_method": false, "net_moment_μB_per_formula_unit": 2.62, "formation_energy_with_spin_orbit_eV_per_atom": 0.01, "band_gap_with_spin_orbit_eV": 0.0, "states_at_fermi_level_with_spin_orbit_per_eV_per_atom": 0.83, "dimensions_of_bonding": 3, "is_polar": false, "nearest_neighbours_Å": {"Co–Pd": 2.6, "Au–Au": 2.76}, "neighbours": {"Co": "6 Pd at 2.60 Å and 6 Co at 2.76 Å [cuboctahedron]", "Pd": "3 Co at 2.60 Å, 6 Pd at 2.76 Å and 3 Au at 2.91 Å [cuboctahedron]", "Au": "6 Au at 2.76 Å and 6 Pd at 2.91 Å [cuboctahedron]"}, "lowest_mixture_of_other_formulas": [{"formula": "PdAu", "space_group": "I4_1/amd", "share_of_atoms": 0.5, "formation_energy_eV_per_atom": -0.111, "structure_is_from": "our own calculations"}, {"formula": "CoPd2", "space_group": "I4/mmm", "share_of_atoms": 0.375, "formation_energy_eV_per_atom": -0.025, "structure_is_from": "Alexandria"}, {"formula": "Co", "share_of_atoms": 0.125}], "energy_above_that_mixture_meV_per_atom": 78}, "notes_on_the_results": {"notes": ["Another structure of this formula, one built by analogy with a form of MnPd₂Au, in space group Fm-3m, lies 6 meV per atom below the crystal. That structure has a formation energy of 0.007 eV per atom and 15.1 Å³ per atom, and is listed with 4 atoms in its primitive cell. On its own mesh of k-points, that structure's gap is zero in r²SCAN.", "The magnetic order is undecided, since the lowest states are too close to rank with confidence."]}, "run_times": {"relaxation_and_ground_state": ["The learned potential PET-OMat, first guess at the structure, which DFT may not use (4 atoms): 8 s on 4 vCPUs (Intel Xeon).", "r²SCAN single point (4 atoms, 169 k-points, spin-polarised): 14 s on 4 vCPUs (AMD EPYC).", "r²SCAN relaxation (4 atoms, 784 k-points, spin-polarised, 4 steps): 25 s on 4 vCPUs (Intel Xeon).", "r²SCAN relaxation, 5 runs (spin-polarised): from 18 s (8 atoms, 324 k-points, 6 steps) to 5.8 min (16 atoms, 1,568 k-points, 5 steps) on 16 vCPUs (Intel Xeon), summing to 8.9 min.", "r²SCAN single point, 5 runs (light settings): from 11 s (4 atoms, 784 k-points) to 37 s (8 atoms, 392 k-points, spin-polarised) on 4 vCPUs (Intel Xeon), summing to 1.7 min.", "r²SCAN single point, 8 runs (spin-polarised): from 16 s (8 atoms, 392 k-points, light settings) to 4.7 min (16 atoms, 1,568 k-points) on 16 vCPUs (Intel Xeon), summing to 12 min.", "r²SCAN single point with band energies (4 atoms, 6,272 k-points, bands at 338 k-points, spin-polarised): 32 s on 16 vCPUs (Intel Xeon).", "r²SCAN single point with density of states (4 atoms, 2,646 k-points, spin-polarised): 14 s on 16 vCPUs (Intel Xeon).", "r²SCAN+SOC single point with density of states (4 atoms, 2,646 k-points): 48 s on 16 vCPUs (Intel Xeon).", "Together these used 6.2 vCPU-hours."]}}